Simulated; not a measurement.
{"series": "On MgCl₂(10-14), one Mg atom takes one OCH₃ after another", "what_changes": "their number", "about": "These values are gathered from the members' own records, and the series may have further members that aren't given here. A pair of members is compared in the methods that have both. The methods disagree on it if two put it in opposite orders, each by more than any stated margin, and it's otherwise too close to tell if one is within that margin. Signs are counted likewise. A percentage is null where the mean size is within the margin. Agreement between methods doesn't show that they're right.", "quantities": [{"quantity": "the energy to take up the last ligand from its acid, in eV", "methods_and_checks": ["A model of a step in thermal atomic layer etching. Materials and reagents are varied systematically, so this pair needn't be a known or workable etch. Each value is the energy of its equation's right side less the left, so a large positive one is a very unfavourable step. What isn't in square brackets is a gas. Each gas is the one written molecule, though some would condense or form dimers, as those of Al and Ga do strongly. Plane-wave PAW DFT, with no zero-point terms. Learned potentials proposed the structures, r²SCAN+rVV10 converged them, and any other method is a single point on those. RPBE has no dispersion term, so can put a state that dispersion binds, as it does a large adsorbed molecule, far too high. This sort missed our check against the temperatures at which chlorosilanes and TiCl₄ begin to etch fluoride powders, which tests only an order. Over 17 cases, the energy of an atom's whole removal from one flat face in r²SCAN+rVV10 put 28 of 38 like pairs (74%) in the measured order, where the mark was 75% and chance gives 50%. Those cases rest on seven slabs, and no other ligand or sort of surface was tested. With two or more ligands on the atom, one search alone can miss a far lower form. "], "members": [{"member": "1", "note": "[surface] + CH₃OH → [Mg with 1 OCH₃] + HCl.", "r²SCAN+rVV10": 0.22, "HSE06-D3(BJ)": 0.32, "rev-vdW-DF2": 0.17, "RPBE": 0.36, "ωB97M-V": 0.22}, {"member": "2", "note": "[Mg with 1 OCH₃] + CH₃OH → [Mg with 2 OCH₃] + HCl. With 2 OCH₃, 1 OCH₃ lies under the surface, and no way there was calculated. So that state's energy isn't that of binding on top.", "r²SCAN+rVV10": 0.26, "HSE06-D3(BJ)": 0.39, "rev-vdW-DF2": 0.23, "RPBE": 0.55, "ωB97M-V": 0.24}], "agreement": {"margin": 0.03, "all methods but RPBE": {"on_each_member's_sign": {"agree": 2, "disagree": 0}, "on_each_pair's_order": {"agree": 0, "disagree": 0, "too_close_to_tell": 1}}, "all methods": {"on_each_member's_sign": {"agree": 2, "disagree": 0}, "on_each_pair's_order": {"agree": 0, "disagree": 0, "too_close_to_tell": 1}}, "HSE06-D3(BJ) against r²SCAN+rVV10": {"on_each_member's_sign": {"agree": 2, "disagree": 0}, "on_each_pair's_order": {"agree": 1, "disagree": 0}, "mean_difference": 0.115, "mean_absolute_difference_as_percent_of_the_mean_size": 47.9, "mean_absolute_difference_in_changes_between_members_as_percent_of_their_mean_size": 75.0}, "rev-vdW-DF2 against r²SCAN+rVV10": {"on_each_member's_sign": {"agree": 2, "disagree": 0}, "on_each_pair's_order": {"agree": 1, "disagree": 0}, "mean_difference": -0.04, "mean_absolute_difference_as_percent_of_the_mean_size": 16.7, "mean_absolute_difference_in_changes_between_members_as_percent_of_their_mean_size": 50.0}, "ωB97M-V against r²SCAN+rVV10": {"on_each_member's_sign": {"agree": 2, "disagree": 0}, "on_each_pair's_order": {"agree": 0, "disagree": 0, "too_close_to_tell": 1}, "mean_difference": -0.01, "mean_absolute_difference_as_percent_of_the_mean_size": 4.2, "mean_absolute_difference_in_changes_between_members_as_percent_of_their_mean_size": 50.0}, "RPBE against r²SCAN+rVV10": {"on_each_member's_sign": {"agree": 2, "disagree": 0}, "on_each_pair's_order": {"agree": 1, "disagree": 0}, "mean_difference": 0.215, "mean_absolute_difference_as_percent_of_the_mean_size": 89.6, "mean_absolute_difference_in_changes_between_members_as_percent_of_their_mean_size": 375.0}}}, {"quantity": "the energy for the atom to leave with its ligands, in eV", "methods_and_checks": ["A model of a step in thermal atomic layer etching. Materials and reagents are varied systematically, so this pair needn't be a known or workable etch. Each value is the energy of its equation's right side less the left, so a large positive one is a very unfavourable step. What isn't in square brackets is a gas. Each gas is the one written molecule, though some would condense or form dimers, as those of Al and Ga do strongly. Plane-wave PAW DFT, with no zero-point terms. Learned potentials proposed the structures, r²SCAN+rVV10 converged them, and any other method is a single point on those. RPBE has no dispersion term, so can put a state that dispersion binds, as it does a large adsorbed molecule, far too high. This sort missed our check against the temperatures at which chlorosilanes and TiCl₄ begin to etch fluoride powders, which tests only an order. Over 17 cases, the energy of an atom's whole removal from one flat face in r²SCAN+rVV10 put 28 of 38 like pairs (74%) in the measured order, where the mark was 75% and chance gives 50%. Those cases rest on seven slabs, and no other ligand or sort of surface was tested. With two or more ligands on the atom, one search alone can miss a far lower form. "], "members": [{"member": "1", "note": "[Mg with 1 OCH₃] → [vacancy] + MgCl(OCH₃).", "r²SCAN+rVV10": 4.02, "HSE06-D3(BJ)": 4.05, "rev-vdW-DF2": 3.69, "RPBE": 2.49, "ωB97M-V": 4.02}, {"member": "2", "note": "[Mg with 2 OCH₃] → [vacancy] + Mg(OCH₃)₂. With 2 OCH₃, 1 OCH₃ lies under the surface, and no way there was calculated. So that state's energy isn't that of binding on top.", "r²SCAN+rVV10": 4.67, "HSE06-D3(BJ)": 4.6, "rev-vdW-DF2": 4.29, "RPBE": 2.86, "ωB97M-V": 4.69}], "agreement": {"margin": 0.03, "all methods but RPBE": {"on_each_member's_sign": {"agree": 2, "disagree": 0}, "on_each_pair's_order": {"agree": 1, "disagree": 0}}, "all methods": {"on_each_member's_sign": {"agree": 2, "disagree": 0}, "on_each_pair's_order": {"agree": 1, "disagree": 0}}, "HSE06-D3(BJ) against r²SCAN+rVV10": {"on_each_member's_sign": {"agree": 2, "disagree": 0}, "on_each_pair's_order": {"agree": 1, "disagree": 0}, "mean_difference": -0.02, "mean_absolute_difference_as_percent_of_the_mean_size": 1.2, "mean_absolute_difference_in_changes_between_members_as_percent_of_their_mean_size": 15.4}, "rev-vdW-DF2 against r²SCAN+rVV10": {"on_each_member's_sign": {"agree": 2, "disagree": 0}, "on_each_pair's_order": {"agree": 1, "disagree": 0}, "mean_difference": -0.355, "mean_absolute_difference_as_percent_of_the_mean_size": 8.2, "mean_absolute_difference_in_changes_between_members_as_percent_of_their_mean_size": 7.7}, "ωB97M-V against r²SCAN+rVV10": {"on_each_member's_sign": {"agree": 2, "disagree": 0}, "on_each_pair's_order": {"agree": 1, "disagree": 0}, "mean_difference": 0.01, "mean_absolute_difference_as_percent_of_the_mean_size": 0.2, "mean_absolute_difference_in_changes_between_members_as_percent_of_their_mean_size": 3.1}, "RPBE against r²SCAN+rVV10": {"on_each_member's_sign": {"agree": 2, "disagree": 0}, "on_each_pair's_order": {"agree": 1, "disagree": 0}, "mean_difference": -1.67, "mean_absolute_difference_as_percent_of_the_mean_size": 38.4, "mean_absolute_difference_in_changes_between_members_as_percent_of_their_mean_size": 43.1}}}, {"quantity": "the energy of the whole removal from this site, in eV", "methods_and_checks": ["A model of a step in thermal atomic layer etching. Materials and reagents are varied systematically, so this pair needn't be a known or workable etch. Each value is the energy of its equation's right side less the left, so a large positive one is a very unfavourable step. What isn't in square brackets is a gas. Each gas is the one written molecule, though some would condense or form dimers, as those of Al and Ga do strongly. Plane-wave PAW DFT, with no zero-point terms. Learned potentials proposed the structures, r²SCAN+rVV10 converged them, and any other method is a single point on those. RPBE has no dispersion term, so can put a state that dispersion binds, as it does a large adsorbed molecule, far too high. This sort missed our check against the temperatures at which chlorosilanes and TiCl₄ begin to etch fluoride powders, which tests only an order. Over 17 cases, the energy of an atom's whole removal from one flat face in r²SCAN+rVV10 put 28 of 38 like pairs (74%) in the measured order, where the mark was 75% and chance gives 50%. Those cases rest on seven slabs, and no other ligand or sort of surface was tested. With two or more ligands on the atom, one search alone can miss a far lower form. "], "members": [{"member": "1", "note": "[surface] + CH₃OH → [vacancy] + MgCl(OCH₃) + HCl.", "r²SCAN+rVV10": 4.24, "HSE06-D3(BJ)": 4.37, "rev-vdW-DF2": 3.85, "RPBE": 2.85, "ωB97M-V": 4.24}, {"member": "2", "note": "[surface] + 2 CH₃OH → [vacancy] + Mg(OCH₃)₂ + 2 HCl.", "r²SCAN+rVV10": 5.15, "HSE06-D3(BJ)": 5.31, "rev-vdW-DF2": 4.69, "RPBE": 3.77, "ωB97M-V": 5.15}], "agreement": {"margin": 0.03, "all methods but RPBE": {"on_each_member's_sign": {"agree": 2, "disagree": 0}, "on_each_pair's_order": {"agree": 1, "disagree": 0}}, "all methods": {"on_each_member's_sign": {"agree": 2, "disagree": 0}, "on_each_pair's_order": {"agree": 1, "disagree": 0}}, "HSE06-D3(BJ) against r²SCAN+rVV10": {"on_each_member's_sign": {"agree": 2, "disagree": 0}, "on_each_pair's_order": {"agree": 1, "disagree": 0}, "mean_difference": 0.145, "mean_absolute_difference_as_percent_of_the_mean_size": 3.1, "mean_absolute_difference_in_changes_between_members_as_percent_of_their_mean_size": 3.3}, "rev-vdW-DF2 against r²SCAN+rVV10": {"on_each_member's_sign": {"agree": 2, "disagree": 0}, "on_each_pair's_order": {"agree": 1, "disagree": 0}, "mean_difference": -0.425, "mean_absolute_difference_as_percent_of_the_mean_size": 9.1, "mean_absolute_difference_in_changes_between_members_as_percent_of_their_mean_size": 7.7}, "ωB97M-V against r²SCAN+rVV10": {"on_each_member's_sign": {"agree": 2, "disagree": 0}, "on_each_pair's_order": {"agree": 1, "disagree": 0}, "mean_difference": 0.0, "mean_absolute_difference_as_percent_of_the_mean_size": 0.0, "mean_absolute_difference_in_changes_between_members_as_percent_of_their_mean_size": 0.0}, "RPBE against r²SCAN+rVV10": {"on_each_member's_sign": {"agree": 2, "disagree": 0}, "on_each_pair's_order": {"agree": 1, "disagree": 0}, "mean_difference": -1.39, "mean_absolute_difference_as_percent_of_the_mean_size": 29.5, "mean_absolute_difference_in_changes_between_members_as_percent_of_their_mean_size": 1.1}}}, {"quantity": "the energy of the whole removal from the bulk crystal, in eV", "methods_and_checks": ["A model of a step in thermal atomic layer etching. Materials and reagents are varied systematically, so this pair needn't be a known or workable etch. Each value is the energy of its equation's right side less the left, so a large positive one is a very unfavourable step. What isn't in square brackets is a gas. Each gas is the one written molecule, though some would condense or form dimers, as those of Al and Ga do strongly. Plane-wave PAW DFT, with no zero-point terms. Learned potentials proposed the structures, r²SCAN+rVV10 converged them, and any other method is a single point on those. RPBE has no dispersion term, so can put a state that dispersion binds, as it does a large adsorbed molecule, far too high. This sort missed our check against the temperatures at which chlorosilanes and TiCl₄ begin to etch fluoride powders, which tests only an order. Over 17 cases, the energy of an atom's whole removal from one flat face in r²SCAN+rVV10 put 28 of 38 like pairs (74%) in the measured order, where the mark was 75% and chance gives 50%. Those cases rest on seven slabs, and no other ligand or sort of surface was tested. With two or more ligands on the atom, one search alone can miss a far lower form. "], "members": [{"member": "1", "note": "[Mg's share of the crystal] + CH₃OH → MgCl(OCH₃) + HCl.", "r²SCAN+rVV10": 3.56, "HSE06-D3(BJ)": 3.67, "rev-vdW-DF2": 3.2, "RPBE": 2.39, "ωB97M-V": 3.55}, {"member": "2", "note": "[Mg's share of the crystal] + 2 CH₃OH → Mg(OCH₃)₂ + 2 HCl.", "r²SCAN+rVV10": 4.47, "HSE06-D3(BJ)": 4.61, "rev-vdW-DF2": 4.04, "RPBE": 3.31, "ωB97M-V": 4.46}], "agreement": {"margin": 0.03, "all methods but RPBE": {"on_each_member's_sign": {"agree": 2, "disagree": 0}, "on_each_pair's_order": {"agree": 1, "disagree": 0}}, "all methods": {"on_each_member's_sign": {"agree": 2, "disagree": 0}, "on_each_pair's_order": {"agree": 1, "disagree": 0}}, "HSE06-D3(BJ) against r²SCAN+rVV10": {"on_each_member's_sign": {"agree": 2, "disagree": 0}, "on_each_pair's_order": {"agree": 1, "disagree": 0}, "mean_difference": 0.125, "mean_absolute_difference_as_percent_of_the_mean_size": 3.1, "mean_absolute_difference_in_changes_between_members_as_percent_of_their_mean_size": 3.3}, "rev-vdW-DF2 against r²SCAN+rVV10": {"on_each_member's_sign": {"agree": 2, "disagree": 0}, "on_each_pair's_order": {"agree": 1, "disagree": 0}, "mean_difference": -0.395, "mean_absolute_difference_as_percent_of_the_mean_size": 9.8, "mean_absolute_difference_in_changes_between_members_as_percent_of_their_mean_size": 7.7}, "ωB97M-V against r²SCAN+rVV10": {"on_each_member's_sign": {"agree": 2, "disagree": 0}, "on_each_pair's_order": {"agree": 1, "disagree": 0}, "mean_difference": -0.01, "mean_absolute_difference_as_percent_of_the_mean_size": 0.2, "mean_absolute_difference_in_changes_between_members_as_percent_of_their_mean_size": 0.0}, "RPBE against r²SCAN+rVV10": {"on_each_member's_sign": {"agree": 2, "disagree": 0}, "on_each_pair's_order": {"agree": 1, "disagree": 0}, "mean_difference": -1.16, "mean_absolute_difference_as_percent_of_the_mean_size": 29.0, "mean_absolute_difference_in_changes_between_members_as_percent_of_their_mean_size": 1.1}}}]}